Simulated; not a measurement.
{"formula": "BaPtZn2", "space_group": "Cmcm", "property": "orbital make-up of the electronic states", "method": {"name": "r²SCAN, with Löwdin's projections of the states", "program": "our DFT code", "known_error": "In our tests on 61 crystals, our DFT code and VASP agreed within 0.05 eV on a centre and 1 point on a share nine times in ten, but another choice of orbitals often changes a share by 10 to 60% of itself, and typically moves a centre by 0.1 eV, or by 0.3 for an early metal's d and 0.7 for a metal's p."}, "notes": ["Our DFT code projects the states on free atoms' orbitals, made orthogonal by Löwdin's method, and our own script averages over energy, so counts and shares are approximate.", "A shell's centre is the mean energy of the middle 80% of its filled states, over all its element's atoms, and its marks are the means around their 10% and 90% points. Its count includes its share of the bonds, so a formally empty shell has one too.", "In our tests against measurement (in arXiv:1505.05245 and arXiv:2007.11150), r²SCAN put the d states of Zn and Cd 1.6 to 3.2 eV too high.", "Energies are from the Fermi level, and states are counted down to −12 eV, or −17 for Ba 5p and Zn 3d. A shell may have gaps between its marks, so its centre is a mean and needn't be a level. Weight in a distant band can pull a mark far out, and the centre too.", "Densities of states are of both spins, and are converged to about 5%, except beside narrow peaks and in dips. Those at the Fermi level are averaged over about 0.1 eV, so beside a steep edge they take in its tail.", "The empty d shell of Ba is projected on for the shares, and not for the counts.", "The d shell of Ba is wide enough to take in part of the neighbours' states, so its weight at the Fermi level can be too high.", "These states are calculated without spin–orbit coupling, which would split Ba 5p and Pt 5d."], "caution": "Some of these results are doubtful; see the notes after them.", "structure": {"cell": {"a": 4.223, "b": 11.64, "c": 7.611}, "sites": [["Ba", "4c", 0, 0.0495, 0.25], ["Pt", "4c", 0, 0.7804, 0.25], ["Zn", "8f", 0, 0.3152, 0.061]], "relaxed_in": "r²SCAN", "starting_structure": "a calculated one, made by putting other elements into a structure from the Materials Project or the Crystallography Open Database and relaxing it with the learned potential PET-OMat"}, "values": {"filled_shells": {"Ba 5p": {"electrons_per_atom": 6.0, "centre_eV": -13.93, "lower_mark_eV": -14.2, "upper_mark_eV": -13.7}, "Pt 5d": {"electrons_per_atom": 9.5, "centre_eV": -3.26, "lower_mark_eV": -5.1, "upper_mark_eV": -2.3}, "Zn 3d": {"electrons_per_atom": 10.0, "centre_eV": -7.33, "lower_mark_eV": -7.7, "upper_mark_eV": -6.9}}, "states_at_the_fermi_level_per_eV_per_atom": 0.44, "mean_states_per_eV_per_atom_in_ranges_from_the_fermi_level": {"−1.5 to 0 eV": 0.39, "−0.3 to 0 eV": 0.46, "0 to 0.3 eV": 0.46, "0 to 1.5 eV": 0.52}, "shares_at_the_fermi_level_percent": {"Ba 5d": 38, "Pt 5d": 9, "Zn 3d": 1, "the rest": 52}, "states_at_the_fermi_level_per_eV_per_atom_of_its_element": {"Ba 5d": 0.66, "Pt 5d": 0.16, "Zn 3d": 0.008}}, "ground_state": {"method": "r²SCAN", "program": "our DFT code", "energy_above_hull_meV_per_atom": 0, "magnetic_order": "none"}, "notes_on_the_results": {"notes": ["Within 1.5 eV of the Fermi level the density of states, per eV and atom and averaged over about 0.1 eV, is highest (0.73) at +1.25 eV. Within 1.5 eV of the Fermi level it is lowest (0.26) at −1.25 eV.", "The rest of the states lies in shells that aren't named, such as most elements' outer s, or in no orbital, as between the atoms. At the Fermi level it is so large that the named shells are a poor description. Most metals' empty p shells aren't projected on, so their neighbours' counts and shares take in part of that weight."]}, "run_times": {"this_property": ["Our DFT code, r²SCAN single point with density of states, 2 runs (8 atoms, 405 k-points, 2,601-point k-mesh for the density of states): 30 to 32 s each on 16 vCPUs (AMD EPYC).", "Of these, the runs added for the analysis of the shells (methods run: r²SCAN) used 8.0 vCPU-minutes.", "Of these, the runs added for the analysis of the Fermi level (methods run: r²SCAN) used 8.5 vCPU-minutes.", "A calculation may also rest on runs that weren't added for it."]}}